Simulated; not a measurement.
{"formula": "K2Fe(CO3)(PO4)", "space_group": "P2_1/m", "property": "Bader charges", "method": {"name": "r²SCAN+U (U = 2.5 eV on Fe), with Bader's analysis of the density", "program": "our DFT code", "known_error": "In our tests on over 100 crystals, our DFT code's and VASP's mean charges of an element differed by 0.01 e in the median, and by about 0.3 e at most, in perchlorates, where our DFT code's match a calculation with all the electrons."}, "notes": ["Sites are numbered by element in the order of the structure's list, and are given only where an element's atoms differ by 0.05 e or more.", "A Bader charge is not an oxidation state: in a salt it's usually smaller, and in an alloy it also counts how the atoms share the space.", "Our own script averages the atoms' charges, and gives any maximum of the density on a bond between two like atoms of a non-metal or metalloid to those atoms.", "The remaining notes are on the crystal's structure and ground state.", "In our tests on oxides, the gap in r²SCAN with a U missed measured ones by 0.5 eV on average, and was about as often too wide as too narrow.", "r²SCAN+U can choose the wrong magnetic order, or give one to a crystal that really has none."], "values": {"mean_charges_e": {"K": 0.88, "Fe": 1.99, "C": 2.37, "P": 3.87, "O": -1.43}, "charges_of_unlike_sites_e": {"O1": -1.27, "O2": -1.32, "O3": -1.26, "O4": -1.52, "O5": -1.53, "O6": -1.54}, "mean_basin_volumes_Å3": {"K": 18.8, "Fe": 8.1, "C": 3.4, "P": 2.9, "O": 16.2}}, "structure": {"cell": {"a": 5.493, "b": 6.719, "c": 9.688, "beta": 88.65}, "sites": [["K", "4f", 0.2538, 0.0262, 0.2346], ["Fe", "2e", 0.217, 0.25, 0.6342], ["C", "2e", 0.2594, 0.25, 0.8903], ["P", "2e", 0.7251, 0.25, 0.4359], ["O", "2e", 0.0489, 0.25, 0.8319], ["O", "2e", 0.2905, 0.25, 0.0164], ["O", "2e", 0.44, 0.25, 0.7987], ["O", "2e", 0.4486, 0.25, 0.4768], ["O", "2e", 0.8775, 0.25, 0.568], ["O", "4f", 0.2185, 0.562, 0.6495]], "relaxed_in": "r²SCAN+U (U = 2.5 eV on Fe)", "starting_structure": "a calculated one from the Materials Project"}, "ground_state": {"method": "r²SCAN+U", "program": "our DFT code", "energy_above_hull_meV_per_atom": 18, "magnetic_order": "antiferromagnetic"}, "notes_on_the_results": {"notes": ["The basins leave out 8% of the cell, where the density is under 0.001 electrons per bohr³."]}, "run_times": {"this_property": ["Our DFT code, r²SCAN+U single point with Bader charges (48 atoms, 60 k-points, spin-polarised): 1.9 min on 16 vCPUs (AMD EPYC)."]}}